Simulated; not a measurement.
{"material": "amorphous Sc₁O₁.₂₉N₀.₁₄ on GaN", "family": "amorphous insulators on GaN and silicon carbide", "design": {"channel": "GaN", "host": "Sc", "guest": null, "share": 0.1, "nitrogen": 0.1}, "what": "one periodic stack of amorphous Sc₁O₁.₂₉N₀.₁₄ and GaN(0001), with two interfaces", "formula": "Ga120Sc47H18N127O69", "method": "Quenched from the melt with the learned potential PET-MAD, and partly relaxed in r²SCAN with the channel's inner planes held. The barriers use this stack's line-up, HSE06 edges for the channel, and dielectric-dependent PBE0 edges for the vibrating glass. The channel is two mirrored halves, whose backs are capped with hydrogen and face each other across a gap.", "check_against_measurements": {"summary": "Barriers for holes were compared with 18 photoemission values from three groups, mostly of simple oxides on GaN. A change of insulator within one group's values was 0.63 eV off, against 1.03 eV for predicting no change, but among the metal oxides alone it was hardly better than predicting no change. Barriers for electrons failed the same check (1.6 eV off, no better than no change), and oxynitrides, the interface's own dipole and the other properties are unchecked.", "properties": {"barrier for holes": {"bar": "missed, with an error in a change of 0.63 eV, where 0.5 was allowed and predicting no change gives 1.03", "least_change_taken_as_resolved": "0.65 eV"}}, "failed": {"barrier for electrons": "an error in a change of 1.63 eV, against a bar of 0.50 and 1.60 for predicting no change"}}, "known_limit": "Against 12 measured cases on GaN and SiC, ten of this method's conduction edges were within about 0.8 eV, as often high as low. MgO's was about 3 eV too low, and that of an oxide of Al and Ti 1.5 eV too high. So a change in the barrier for electrons between insulators was no better than predicting none.", "caveats": ["By our own rule, a cell is partly crystallised if its cations' strongest Bragg peak is over half a perfect crystal's. Glassy ones have 0.15 to 0.4 of it, and some lie between.", "The hybrid's gaps of these glasses can miss those of real films by about 2 eV either way. Silica's is 9.9 eV against a measured 8.9 (Afanas'ev and Stesmans, 2000), and MgO's barriers on GaN are 2.3 eV for holes and 0.1 for electrons, against a measured 1.2 and 2.8 (Supardan and colleagues, 2019)."], "quench_ps": 13.8, "partly_crystallised": false, "strongest_bragg_peak_of_the_cations": 0.426, "barriers_ev": {"electrons": 1.631, "holes": 0.271}, "r2scan_gap_at_one_k_point_ev": 1.866, "largest_force_left_ev_angstrom": 0.057, "structure_from_learned_potential": {"lattice_angstrom": [[9.567, 5.524, 0.0], [-9.567, 5.524, 0.0], [0.0, 0.0, 44.989]], "sites_fractional": [["Ga", 0.9992, 0.4996, 0.6235], ["Ga", 0.1636, 0.8324, 0.6225], ["Ga", 0.9996, 0.9991, 0.6228], ["Ga", 0.167, 0.3334, 0.6248], ["Ga", 0.3331, 0.664, 0.6227], ["Ga", 0.3305, 0.1663, 0.6239], ["Ga", 0.4965, 0.4995, 0.6238], ["Ga", 0.6652, 0.8318, 0.6242], ["Ga", 0.4999, 0.0001, 0.622], ["Ga", 0.665, 0.3322, 0.6222], ["Ga", 0.8328, 0.6669, 0.6232], ["Ga", 0.832, 0.1674, 0.6222], ["N", 0.1662, 0.6663, 0.6095], ["N", 0.3316, 0.9996, 0.6094], ["N", 0.1655, 0.1657, 0.6091], ["N", 0.3326, 0.499, 0.6088], ["N", 0.4999, 0.8325, 0.6093], ["N", 0.4976, 0.3329, 0.6097], ["N", 0.6651, 0.6657, 0.6097], ["N", 0.8316, 0.9988, 0.6096], ["N", 0.6653, 0.1665, 0.6085], ["N", 0.8324, 0.4999, 0.6093], ["N", 0.9981, 0.8321, 0.6088], ["N", 0.9996, 0.3339, 0.6092], ["Ga", 0.1666, 0.6664, 0.5658], ["Ga", 0.333, 0.0003, 0.5658], ["Ga", 0.1668, 0.1669, 0.566], ["Ga", 0.3331, 0.4995, 0.5658], ["Ga", 0.5002, 0.833, 0.5658], ["Ga", 0.4994, 0.3333, 0.566], ["Ga", 0.6662, 0.6665, 0.5661], ["Ga", 0.833, 0.9996, 0.566], ["Ga", 0.6668, 0.1668, 0.5653], ["Ga", 0.8336, 0.5002, 0.5658], ["Ga", 0.9997, 0.8333, 0.5656], ["Ga", 0.0006, 0.3337, 0.566], ["N", 0.0, 0.5, 0.5517], ["N", 0.1667, 0.8333, 0.5517], ["N", 0.0, 0.0, 0.5517], ["N", 0.1667, 0.3333, 0.5517], ["N", 0.3333, 0.6667, 0.5517], ["N", 0.3333, 0.1667, 0.5517], ["N", 0.5, 0.5, 0.5517], ["N", 0.6667, 0.8333, 0.5517], ["N", 0.5, 0.0, 0.5517], ["N", 0.6667, 0.3333, 0.5517], ["N", 0.8333, 0.6667, 0.5517], ["N", 0.8333, 0.1667, 0.5517], ["Ga", 0.0, 0.5, 0.5082], ["Ga", 0.1667, 0.8333, 0.5082], ["Ga", 0.0, 0.0, 0.5082], ["Ga", 0.1667, 0.3333, 0.5082], ["Ga", 0.3333, 0.6667, 0.5082], ["Ga", 0.3333, 0.1667, 0.5082], ["Ga", 0.5, 0.5, 0.5082], ["Ga", 0.6667, 0.8333, 0.5082], ["Ga", 0.5, 0.0, 0.5082], ["Ga", 0.6667, 0.3333, 0.5082], ["Ga", 0.8333, 0.6667, 0.5082], ["Ga", 0.8333, 0.1667, 0.5082], ["N", 0.1667, 0.6667, 0.494], ["N", 0.3333, 1.0, 0.494], ["N", 0.1667, 0.1667, 0.494], ["N", 0.3333, 0.5, 0.494], ["N", 0.5, 0.8333, 0.494], ["N", 0.5, 0.3333, 0.494], ["N", 0.6667, 0.6667, 0.494], ["N", 0.8333, 1.0, 0.494], ["N", 0.6667, 0.1667, 0.494], ["N", 0.8333, 0.5, 0.494], ["N", 0.0, 0.8333, 0.494], ["N", 1.0, 0.3333, 0.494], ["Ga", 0.1667, 0.6667, 0.4505], ["Ga", 0.3333, 1.0, 0.4505], ["Ga", 0.1667, 0.1667, 0.4505], ["Ga", 0.3333, 0.5, 0.4505], ["Ga", 0.5, 0.8333, 0.4505], ["Ga", 0.5, 0.3333, 0.4505], ["Ga", 0.6667, 0.6667, 0.4505], ["Ga", 0.8333, 1.0, 0.4505], ["Ga", 0.6667, 0.1667, 0.4505], ["Ga", 0.8333, 0.5, 0.4505], ["Ga", 0.0, 0.8333, 0.4505], ["Ga", 1.0, 0.3333, 0.4505], ["N", 0.0, 0.5, 0.4362], ["N", 0.1667, 0.8333, 0.4362], ["N", 0.0, 0.0, 0.4362], ["N", 0.1667, 0.3333, 0.4362], ["N", 0.3333, 0.6667, 0.4362], ["N", 0.3333, 0.1667, 0.4362], ["N", 0.5, 0.5, 0.4362], ["N", 0.6667, 0.8333, 0.4362], ["N", 0.5, 0.0, 0.4362], ["N", 0.6667, 0.3333, 0.4362], ["N", 0.8333, 0.6667, 0.4362], ["N", 0.8333, 0.1667, 0.4362], ["Ga", 0.0, 0.5, 0.3927], ["Ga", 0.1667, 0.8333, 0.3927], ["Ga", 0.0, 0.0, 0.3927], ["Ga", 0.1667, 0.3333, 0.3927], ["Ga", 0.3333, 0.6667, 0.3927], ["Ga", 0.3333, 0.1667, 0.3927], ["Ga", 0.5, 0.5, 0.3927], ["Ga", 0.6667, 0.8333, 0.3927], ["Ga", 0.5, 0.0, 0.3927], ["Ga", 0.6667, 0.3333, 0.3927], ["Ga", 0.8333, 0.6667, 0.3927], ["Ga", 0.8333, 0.1667, 0.3927], ["N", 0.1667, 0.6667, 0.3785], ["N", 0.3333, 1.0, 0.3785], ["N", 0.1667, 0.1667, 0.3785], ["N", 0.3333, 0.5, 0.3785], ["N", 0.5, 0.8333, 0.3785], ["N", 0.5, 0.3333, 0.3785], ["N", 0.6667, 0.6667, 0.3785], ["N", 0.8333, 1.0, 0.3785], ["N", 0.6667, 0.1667, 0.3785], ["N", 0.8333, 0.5, 0.3785], ["N", 0.0, 0.8333, 0.3785], ["N", 1.0, 0.3333, 0.3785], ["H", 0.3333, 1.0, 0.3558], ["H", 0.1667, 0.1667, 0.3558], ["H", 0.3333, 0.5, 0.3558], ["H", 0.5, 0.8333, 0.3558], ["H", 0.6667, 0.6667, 0.3558], ["H", 0.6667, 0.1667, 0.3558], ["H", 0.8333, 0.5, 0.3558], ["H", 0.0, 0.8333, 0.3558], ["H", 1.0, 0.3333, 0.3558], ["Ga", 0.0025, 0.5011, 0.9987], ["Ga", 0.1687, 0.8341, 0.0006], ["Ga", 0.0014, 0.0016, 0.9993], ["Ga", 0.1674, 0.3345, 0.9997], ["Ga", 0.3351, 0.667, 0.0007], ["Ga", 0.337, 0.1684, 0.9996], ["Ga", 0.5018, 0.5015, 0.9999], ["Ga", 0.6712, 0.8359, 0.9997], ["Ga", 0.5045, 0.0037, 0.0009], ["Ga", 0.6701, 0.3347, 0.0], ["Ga", 0.8366, 0.6688, 0.9997], ["Ga", 0.8383, 0.17, 0.9987], ["N", 0.1692, 0.6682, 0.0144], ["N", 0.3356, 0.0017, 0.0141], ["N", 0.1693, 0.1679, 0.0133], ["N", 0.3351, 0.5003, 0.014], ["N", 0.5031, 0.8345, 0.0138], ["N", 0.5025, 0.335, 0.0138], ["N", 0.6689, 0.6681, 0.0137], ["N", 0.8361, 0.0014, 0.0141], ["N", 0.6704, 0.1692, 0.0144], ["N", 0.8356, 0.5022, 0.0139], ["N", 0.0023, 0.8356, 0.0138], ["N", 0.0033, 0.3357, 0.0145], ["Ga", 0.1666, 0.6664, 0.0577], ["Ga", 0.3336, 0.0003, 0.0577], ["Ga", 0.1669, 0.1668, 0.0573], ["Ga", 0.3333, 0.4997, 0.0577], ["Ga", 0.5006, 0.8334, 0.0576], ["Ga", 0.5006, 0.3336, 0.0575], ["Ga", 0.6672, 0.667, 0.0575], ["Ga", 0.8338, 0.0005, 0.0575], ["Ga", 0.6678, 0.1673, 0.0577], ["Ga", 0.834, 0.5003, 0.0574], ["Ga", 0.0002, 0.8338, 0.0575], ["Ga", 0.0003, 0.3337, 0.0575], ["N", 0.0, 0.5, 0.072], ["N", 0.1667, 0.8333, 0.072], ["N", 0.0, 0.0, 0.072], ["N", 0.1667, 0.3333, 0.072], ["N", 0.3333, 0.6667, 0.072], ["N", 0.3333, 0.1667, 0.072], ["N", 0.5, 0.5, 0.072], ["N", 0.6667, 0.8333, 0.072], ["N", 0.5, 0.0, 0.072], ["N", 0.6667, 0.3333, 0.072], ["N", 0.8333, 0.6667, 0.072], ["N", 0.8333, 0.1667, 0.072], ["Ga", 0.0, 0.5, 0.1155], ["Ga", 0.1667, 0.8333, 0.1155], ["Ga", 0.0, 0.0, 0.1155], ["Ga", 0.1667, 0.3333, 0.1155], ["Ga", 0.3333, 0.6667, 0.1155], ["Ga", 0.3333, 0.1667, 0.1155], ["Ga", 0.5, 0.5, 0.1155], ["Ga", 0.6667, 0.8333, 0.1155], ["Ga", 0.5, 0.0, 0.1155], ["Ga", 0.6667, 0.3333, 0.1155], ["Ga", 0.8333, 0.6667, 0.1155], ["Ga", 0.8333, 0.1667, 0.1155], ["N", 0.1667, 0.6667, 0.1297], ["N", 0.3333, 1.0, 0.1297], ["N", 0.1667, 0.1667, 0.1297], ["N", 0.3333, 0.5, 0.1297], ["N", 0.5, 0.8333, 0.1297], ["N", 0.5, 0.3333, 0.1297], ["N", 0.6667, 0.6667, 0.1297], ["N", 0.8333, 1.0, 0.1297], ["N", 0.6667, 0.1667, 0.1297], ["N", 0.8333, 0.5, 0.1297], ["N", 0.0, 0.8333, 0.1297], ["N", 1.0, 0.3333, 0.1297], ["Ga", 0.1667, 0.6667, 0.1732], ["Ga", 0.3333, 1.0, 0.1732], ["Ga", 0.1667, 0.1667, 0.1732], ["Ga", 0.3333, 0.5, 0.1732], ["Ga", 0.5, 0.8333, 0.1732], ["Ga", 0.5, 0.3333, 0.1732], ["Ga", 0.6667, 0.6667, 0.1732], ["Ga", 0.8333, 1.0, 0.1732], ["Ga", 0.6667, 0.1667, 0.1732], ["Ga", 0.8333, 0.5, 0.1732], ["Ga", 0.0, 0.8333, 0.1732], ["Ga", 1.0, 0.3333, 0.1732], ["N", 0.0, 0.5, 0.1874], ["N", 0.1667, 0.8333, 0.1874], ["N", 0.0, 0.0, 0.1874], ["N", 0.1667, 0.3333, 0.1874], ["N", 0.3333, 0.6667, 0.1874], ["N", 0.3333, 0.1667, 0.1874], ["N", 0.5, 0.5, 0.1874], ["N", 0.6667, 0.8333, 0.1874], ["N", 0.5, 0.0, 0.1874], ["N", 0.6667, 0.3333, 0.1874], ["N", 0.8333, 0.6667, 0.1874], ["N", 0.8333, 0.1667, 0.1874], ["Ga", 0.0, 0.5, 0.2309], ["Ga", 0.1667, 0.8333, 0.2309], ["Ga", 0.0, 0.0, 0.2309], ["Ga", 0.1667, 0.3333, 0.2309], ["Ga", 0.3333, 0.6667, 0.2309], ["Ga", 0.3333, 0.1667, 0.2309], ["Ga", 0.5, 0.5, 0.2309], ["Ga", 0.6667, 0.8333, 0.2309], ["Ga", 0.5, 0.0, 0.2309], ["Ga", 0.6667, 0.3333, 0.2309], ["Ga", 0.8333, 0.6667, 0.2309], ["Ga", 0.8333, 0.1667, 0.2309], ["N", 0.1667, 0.6667, 0.2451], ["N", 0.3333, 1.0, 0.2451], ["N", 0.1667, 0.1667, 0.2451], ["N", 0.3333, 0.5, 0.2451], ["N", 0.5, 0.8333, 0.2451], ["N", 0.5, 0.3333, 0.2451], ["N", 0.6667, 0.6667, 0.2451], ["N", 0.8333, 1.0, 0.2451], ["N", 0.6667, 0.1667, 0.2451], ["N", 0.8333, 0.5, 0.2451], ["N", 0.0, 0.8333, 0.2451], ["N", 1.0, 0.3333, 0.2451], ["H", 0.3333, 1.0, 0.2678], ["H", 0.1667, 0.1667, 0.2678], ["H", 0.3333, 0.5, 0.2678], ["H", 0.5, 0.8333, 0.2678], ["H", 0.6667, 0.6667, 0.2678], ["H", 0.6667, 0.1667, 0.2678], ["H", 0.8333, 0.5, 0.2678], ["H", 0.0, 0.8333, 0.2678], ["H", 1.0, 0.3333, 0.2678], ["Sc", 0.1675, 0.5023, 0.9343], ["Sc", 0.2945, 0.9896, 0.8113], ["O", 0.5651, 0.9933, 0.7661], ["O", 0.5005, 0.3229, 0.7134], ["O", 0.3989, 0.8777, 0.8168], ["O", 0.9612, 0.64, 0.7623], ["O", 0.8743, 0.3337, 0.8506], ["O", 0.0736, 0.5792, 0.8052], ["O", 0.5056, 0.0034, 0.9592], ["N", 0.8493, 0.8125, 0.8545], ["Sc", 0.5105, 0.1722, 0.9299], ["Sc", 0.8396, 0.3359, 0.9353], ["O", 0.7221, 0.1864, 0.8062], ["O", 0.8332, 0.5125, 0.9081], ["O", 0.8902, 0.1899, 0.7693], ["O", 0.2653, 0.9377, 0.8559], ["O", 0.9113, 0.1123, 0.8338], ["O", 0.1659, 0.6595, 0.9085], ["O", 0.8338, 0.667, 0.6648], ["Sc", 0.0708, 0.2009, 0.7539], ["O", 0.8235, 0.1653, 0.6637], ["Sc", 0.997, 0.6638, 0.6927], ["O", 0.9971, 0.3389, 0.9061], ["O", 0.5734, 0.5939, 0.8536], ["O", 0.2391, 0.9155, 0.7678], ["O", 0.1424, 0.1513, 0.7124], ["Sc", 0.4185, 0.8978, 0.8702], ["O", 0.5493, 0.5025, 0.77], ["O", 0.0166, 0.8429, 0.9093], ["Sc", 0.6642, 0.9945, 0.6914], ["Sc", 0.0277, 0.4983, 0.8717], ["O", 0.9975, 0.9896, 0.6643], ["O", 0.9957, 0.5028, 0.6652], ["N", 0.4431, 0.193, 0.8038], ["O", 0.6741, 0.8357, 0.9575], ["O", 0.1708, 0.8359, 0.9587], ["Sc", 0.3226, 0.3322, 0.6947], ["O", 0.6278, 0.9939, 0.8576], ["Sc", 0.1693, 0.4922, 0.6908], ["Sc", 0.8391, 0.8372, 0.9295], ["O", 0.1739, 0.1668, 0.9117], ["O", 0.6775, 0.654, 0.714], ["O", 0.5004, 0.9982, 0.6635], ["O", 0.1571, 0.8286, 0.6644], ["Sc", 0.3794, 0.8703, 0.7499], ["O", 0.398, 0.5578, 0.8093], ["O", 0.4969, 0.4992, 0.6657], ["Sc", 0.6683, 0.5047, 0.9335], ["O", 0.9928, 0.3285, 0.7119], ["O", 0.9784, 0.6489, 0.8573], ["N", 0.3323, 0.5029, 0.7166], ["Sc", 0.0048, 0.1698, 0.9324], ["O", 0.0615, 0.8685, 0.814], ["Sc", 0.4944, 0.6588, 0.6952], ["Sc", 0.3655, 0.5259, 0.8623], ["O", 0.3424, 0.1682, 0.9577], ["Sc", 0.9961, 0.166, 0.6858], ["Sc", 0.0986, 0.5619, 0.7607], ["Sc", 0.8305, 0.8333, 0.6923], ["O", 0.0053, 0.0023, 0.9571], ["O", 0.5075, 0.3374, 0.9116], ["Sc", 0.4576, 0.2886, 0.7638], ["O", 0.4976, 0.8384, 0.9111], ["O", 0.68, 0.1679, 0.9087], ["O", 0.1737, 0.486, 0.8486], ["Sc", 0.2847, 0.6543, 0.8162], ["Sc", 0.178, 0.0069, 0.9323], ["O", 0.305, 0.6783, 0.7685], ["Sc", 0.6146, 0.6224, 0.8087], ["Sc", 0.6597, 0.4934, 0.687], ["O", 0.6686, 0.3346, 0.9581], ["O", 0.1262, 0.399, 0.7752], ["Sc", 0.8152, 0.1534, 0.8725], ["O", 0.3342, 0.6625, 0.6642], ["O", 0.6689, 0.1678, 0.7123], ["Sc", 0.3378, 0.8338, 0.9366], ["Sc", 0.6436, 0.3096, 0.8139], ["O", 0.2809, 0.2881, 0.761], ["Sc", 0.5092, 0.6708, 0.9316], ["Sc", 0.7636, 0.6076, 0.8697], ["Sc", 0.6065, 0.9734, 0.8105], ["O", 0.6634, 0.8278, 0.666], ["O", 0.8216, 0.4974, 0.7115], ["Sc", 0.4966, 0.1615, 0.6903], ["O", 0.3407, 0.5006, 0.9081], ["N", 0.1693, 0.3323, 0.6658], ["Sc", 0.0034, 0.6641, 0.9333], ["O", 0.6624, 0.3273, 0.6638], ["O", 0.3378, 0.6646, 0.9586], ["Sc", 0.7499, 0.5636, 0.7523], ["N", 0.843, 0.1698, 0.9573], ["O", 0.1732, 0.3364, 0.9574], ["N", 0.6743, 0.675, 0.9078], ["O", 0.4837, 0.8333, 0.7116], ["Sc", 0.9368, 0.6498, 0.811], ["O", 0.7322, 0.5158, 0.8259], ["O", 0.0012, 0.8357, 0.7149], ["Sc", 0.328, 0.8265, 0.6848], ["Sc", 0.3385, 0.3321, 0.9309], ["Sc", 0.9478, 0.2814, 0.8112], ["Sc", 0.6605, 0.807, 0.8655], ["Sc", 0.1656, 0.9992, 0.6913], ["O", 0.8394, 0.6756, 0.9577], ["Sc", 0.0386, 0.8619, 0.7626], ["O", 0.8307, 0.0114, 0.9059], ["O", 0.8303, 0.9996, 0.7098], ["O", 0.3497, 0.9923, 0.9117], ["Sc", 0.8915, 0.9258, 0.8138], ["Sc", 0.7192, 0.186, 0.7584], ["O", 0.5019, 0.5046, 0.9581], ["Sc", 0.3418, 0.4914, 0.765], ["O", 0.6714, 0.8336, 0.8153], ["O", 0.4152, 0.7204, 0.8578], ["N", 0.0064, 0.5054, 0.9571], ["O", 0.3373, 0.9874, 0.7107], ["Sc", 0.6755, 0.009, 0.9354], ["O", 0.6883, 0.3583, 0.7678], ["O", 0.8133, 0.7262, 0.7844], ["O", 0.0101, 0.0197, 0.7745], ["Sc", 0.8348, 0.3341, 0.6899], ["O", 0.33, 0.159, 0.6657], ["O", 0.1647, 0.6679, 0.7137], ["Sc", 0.0588, 0.8532, 0.8635]]}, "structure_after_r2scan": {"lattice_angstrom": [[9.567, 5.524, 0.0], [-9.567, 5.524, 0.0], [0.0, 0.0, 44.989]], "sites_fractional": [["Ga", 0.9983, 0.4987, 0.6241], ["Ga", 0.1627, 0.8315, 0.6232], ["Ga", 0.9988, 0.9981, 0.6232], ["Ga", 0.1663, 0.3327, 0.6253], ["Ga", 0.3322, 0.6632, 0.6232], ["Ga", 0.3299, 0.1654, 0.6245], ["Ga", 0.4957, 0.4985, 0.6245], ["Ga", 0.6644, 0.8312, 0.6247], ["Ga", 0.4991, 0.9994, 0.6227], ["Ga", 0.6642, 0.3314, 0.623], ["Ga", 0.8318, 0.6658, 0.6239], ["Ga", 0.8311, 0.1665, 0.6228], ["N", 0.1653, 0.6655, 0.6098], ["N", 0.3309, 0.9988, 0.6098], ["N", 0.165, 0.1647, 0.6094], ["N", 0.3323, 0.4987, 0.6091], ["N", 0.4991, 0.8319, 0.6096], ["N", 0.497, 0.3321, 0.6101], ["N", 0.6643, 0.665, 0.6101], ["N", 0.831, 0.9982, 0.6099], ["N", 0.6645, 0.1658, 0.6089], ["N", 0.8317, 0.499, 0.6097], ["N", 0.9973, 0.8311, 0.6092], ["N", 0.9985, 0.3331, 0.6095], ["Ga", 0.1665, 0.6663, 0.5662], ["Ga", 0.333, 0.0003, 0.5662], ["Ga", 0.1667, 0.1669, 0.5663], ["Ga", 0.3331, 0.4995, 0.5661], ["Ga", 0.5001, 0.833, 0.5661], ["Ga", 0.4993, 0.3333, 0.5663], ["Ga", 0.6662, 0.6664, 0.5665], ["Ga", 0.8329, 0.9996, 0.5662], ["Ga", 0.6666, 0.1667, 0.5657], ["Ga", 0.8335, 0.5001, 0.5662], ["Ga", 0.9996, 0.8331, 0.5659], ["Ga", 0.0004, 0.3337, 0.5663], ["N", 0.0, 0.5, 0.5517], ["N", 0.1667, 0.8333, 0.5517], ["N", 0.0, 0.0, 0.5517], ["N", 0.1667, 0.3333, 0.5517], ["N", 0.3333, 0.6667, 0.5517], ["N", 0.3333, 0.1667, 0.5517], ["N", 0.5, 0.5, 0.5517], ["N", 0.6667, 0.8333, 0.5517], ["N", 0.5, 0.0, 0.5517], ["N", 0.6667, 0.3333, 0.5517], ["N", 0.8333, 0.6667, 0.5517], ["N", 0.8333, 0.1667, 0.5517], ["Ga", 0.0, 0.5, 0.5082], ["Ga", 0.1667, 0.8333, 0.5082], ["Ga", 0.0, 0.0, 0.5082], ["Ga", 0.1667, 0.3333, 0.5082], ["Ga", 0.3333, 0.6667, 0.5082], ["Ga", 0.3333, 0.1667, 0.5082], ["Ga", 0.5, 0.5, 0.5082], ["Ga", 0.6667, 0.8333, 0.5082], ["Ga", 0.5, 0.0, 0.5082], ["Ga", 0.6667, 0.3333, 0.5082], ["Ga", 0.8333, 0.6667, 0.5082], ["Ga", 0.8333, 0.1667, 0.5082], ["N", 0.1667, 0.6667, 0.494], ["N", 0.3333, 1.0, 0.494], ["N", 0.1667, 0.1667, 0.494], ["N", 0.3333, 0.5, 0.494], ["N", 0.5, 0.8333, 0.494], ["N", 0.5, 0.3333, 0.494], ["N", 0.6667, 0.6667, 0.494], ["N", 0.8333, 1.0, 0.494], ["N", 0.6667, 0.1667, 0.494], ["N", 0.8333, 0.5, 0.494], ["N", 0.0, 0.8333, 0.494], ["N", 1.0, 0.3333, 0.494], ["Ga", 0.1667, 0.6667, 0.4505], ["Ga", 0.3333, 1.0, 0.4505], ["Ga", 0.1667, 0.1667, 0.4505], ["Ga", 0.3333, 0.5, 0.4505], ["Ga", 0.5, 0.8333, 0.4505], ["Ga", 0.5, 0.3333, 0.4505], ["Ga", 0.6667, 0.6667, 0.4505], ["Ga", 0.8333, 1.0, 0.4505], ["Ga", 0.6667, 0.1667, 0.4505], ["Ga", 0.8333, 0.5, 0.4505], ["Ga", 0.0, 0.8333, 0.4505], ["Ga", 1.0, 0.3333, 0.4505], ["N", 0.0, 0.5, 0.4362], ["N", 0.1667, 0.8333, 0.4362], ["N", 0.0, 0.0, 0.4362], ["N", 0.1667, 0.3333, 0.4362], ["N", 0.3333, 0.6667, 0.4362], ["N", 0.3333, 0.1667, 0.4362], ["N", 0.5, 0.5, 0.4362], ["N", 0.6667, 0.8333, 0.4362], ["N", 0.5, 0.0, 0.4362], ["N", 0.6667, 0.3333, 0.4362], ["N", 0.8333, 0.6667, 0.4362], ["N", 0.8333, 0.1667, 0.4362], ["Ga", 0.0, 0.5, 0.3927], ["Ga", 0.1667, 0.8333, 0.3927], ["Ga", 0.0, 0.0, 0.3927], ["Ga", 0.1667, 0.3333, 0.3927], ["Ga", 0.3333, 0.6667, 0.3927], ["Ga", 0.3333, 0.1667, 0.3927], ["Ga", 0.5, 0.5, 0.3927], ["Ga", 0.6667, 0.8333, 0.3927], ["Ga", 0.5, 0.0, 0.3927], ["Ga", 0.6667, 0.3333, 0.3927], ["Ga", 0.8333, 0.6667, 0.3927], ["Ga", 0.8333, 0.1667, 0.3927], ["N", 0.1667, 0.6667, 0.3785], ["N", 0.3333, 1.0, 0.3785], ["N", 0.1667, 0.1667, 0.3785], ["N", 0.3333, 0.5, 0.3785], ["N", 0.5, 0.8333, 0.3785], ["N", 0.5, 0.3333, 0.3785], ["N", 0.6667, 0.6667, 0.3785], ["N", 0.8333, 1.0, 0.3785], ["N", 0.6667, 0.1667, 0.3785], ["N", 0.8333, 0.5, 0.3785], ["N", 0.0, 0.8333, 0.3785], ["N", 1.0, 0.3333, 0.3785], ["H", 0.3333, 1.0, 0.3558], ["H", 0.1667, 0.1667, 0.3558], ["H", 0.3333, 0.5, 0.3558], ["H", 0.5, 0.8333, 0.3558], ["H", 0.6667, 0.6667, 0.3558], ["H", 0.6667, 0.1667, 0.3558], ["H", 0.8333, 0.5, 0.3558], ["H", 0.0, 0.8333, 0.3558], ["H", 1.0, 0.3333, 0.3558], ["Ga", 0.0022, 0.501, 0.9989], ["Ga", 0.1684, 0.8343, 0.0006], ["Ga", 0.0011, 0.0017, 0.9991], ["Ga", 0.1666, 0.3343, 0.9995], ["Ga", 0.3344, 0.6669, 0.0007], ["Ga", 0.3362, 0.1682, 0.9995], ["Ga", 0.5011, 0.5013, 0.0], ["Ga", 0.6704, 0.8358, 0.9998], ["Ga", 0.504, 0.0034, 0.001], ["Ga", 0.6695, 0.3346, 0.0003], ["Ga", 0.836, 0.6687, 0.9998], ["Ga", 0.8379, 0.1697, 0.9988], ["N", 0.1692, 0.6688, 0.0145], ["N", 0.3354, 0.0019, 0.0141], ["N", 0.1688, 0.168, 0.0134], ["N", 0.3343, 0.5, 0.014], ["N", 0.5026, 0.8344, 0.014], ["N", 0.5017, 0.3348, 0.0139], ["N", 0.6684, 0.668, 0.0138], ["N", 0.8359, 0.001, 0.0141], ["N", 0.6699, 0.169, 0.0145], ["N", 0.835, 0.5023, 0.0141], ["N", 0.002, 0.8357, 0.0139], ["N", 0.0032, 0.3355, 0.0146], ["Ga", 0.1666, 0.6665, 0.0576], ["Ga", 0.3336, 0.0003, 0.0576], ["Ga", 0.1668, 0.1669, 0.0571], ["Ga", 0.3331, 0.4996, 0.0575], ["Ga", 0.5005, 0.8335, 0.0576], ["Ga", 0.5004, 0.3335, 0.0574], ["Ga", 0.6671, 0.667, 0.0574], ["Ga", 0.8339, 0.0005, 0.0573], ["Ga", 0.6677, 0.1673, 0.0576], ["Ga", 0.8339, 0.5004, 0.0574], ["Ga", 0.0001, 0.8338, 0.0574], ["Ga", 0.0003, 0.3336, 0.0574], ["N", 0.0, 0.5, 0.072], ["N", 0.1667, 0.8333, 0.072], ["N", 0.0, 0.0, 0.072], ["N", 0.1667, 0.3333, 0.072], ["N", 0.3333, 0.6667, 0.072], ["N", 0.3333, 0.1667, 0.072], ["N", 0.5, 0.5, 0.072], ["N", 0.6667, 0.8333, 0.072], ["N", 0.5, 0.0, 0.072], ["N", 0.6667, 0.3333, 0.072], ["N", 0.8333, 0.6667, 0.072], ["N", 0.8333, 0.1667, 0.072], ["Ga", 0.0, 0.5, 0.1155], ["Ga", 0.1667, 0.8333, 0.1155], ["Ga", 0.0, 0.0, 0.1155], ["Ga", 0.1667, 0.3333, 0.1155], ["Ga", 0.3333, 0.6667, 0.1155], ["Ga", 0.3333, 0.1667, 0.1155], ["Ga", 0.5, 0.5, 0.1155], ["Ga", 0.6667, 0.8333, 0.1155], ["Ga", 0.5, 0.0, 0.1155], ["Ga", 0.6667, 0.3333, 0.1155], ["Ga", 0.8333, 0.6667, 0.1155], ["Ga", 0.8333, 0.1667, 0.1155], ["N", 0.1667, 0.6667, 0.1297], ["N", 0.3333, 1.0, 0.1297], ["N", 0.1667, 0.1667, 0.1297], ["N", 0.3333, 0.5, 0.1297], ["N", 0.5, 0.8333, 0.1297], ["N", 0.5, 0.3333, 0.1297], ["N", 0.6667, 0.6667, 0.1297], ["N", 0.8333, 1.0, 0.1297], ["N", 0.6667, 0.1667, 0.1297], ["N", 0.8333, 0.5, 0.1297], ["N", 0.0, 0.8333, 0.1297], ["N", 1.0, 0.3333, 0.1297], ["Ga", 0.1667, 0.6667, 0.1732], ["Ga", 0.3333, 1.0, 0.1732], ["Ga", 0.1667, 0.1667, 0.1732], ["Ga", 0.3333, 0.5, 0.1732], ["Ga", 0.5, 0.8333, 0.1732], ["Ga", 0.5, 0.3333, 0.1732], ["Ga", 0.6667, 0.6667, 0.1732], ["Ga", 0.8333, 1.0, 0.1732], ["Ga", 0.6667, 0.1667, 0.1732], ["Ga", 0.8333, 0.5, 0.1732], ["Ga", 0.0, 0.8333, 0.1732], ["Ga", 1.0, 0.3333, 0.1732], ["N", 0.0, 0.5, 0.1874], ["N", 0.1667, 0.8333, 0.1874], ["N", 0.0, 0.0, 0.1874], ["N", 0.1667, 0.3333, 0.1874], ["N", 0.3333, 0.6667, 0.1874], ["N", 0.3333, 0.1667, 0.1874], ["N", 0.5, 0.5, 0.1874], ["N", 0.6667, 0.8333, 0.1874], ["N", 0.5, 0.0, 0.1874], ["N", 0.6667, 0.3333, 0.1874], ["N", 0.8333, 0.6667, 0.1874], ["N", 0.8333, 0.1667, 0.1874], ["Ga", 0.0, 0.5, 0.2309], ["Ga", 0.1667, 0.8333, 0.2309], ["Ga", 0.0, 0.0, 0.2309], ["Ga", 0.1667, 0.3333, 0.2309], ["Ga", 0.3333, 0.6667, 0.2309], ["Ga", 0.3333, 0.1667, 0.2309], ["Ga", 0.5, 0.5, 0.2309], ["Ga", 0.6667, 0.8333, 0.2309], ["Ga", 0.5, 0.0, 0.2309], ["Ga", 0.6667, 0.3333, 0.2309], ["Ga", 0.8333, 0.6667, 0.2309], ["Ga", 0.8333, 0.1667, 0.2309], ["N", 0.1667, 0.6667, 0.2451], ["N", 0.3333, 1.0, 0.2451], ["N", 0.1667, 0.1667, 0.2451], ["N", 0.3333, 0.5, 0.2451], ["N", 0.5, 0.8333, 0.2451], ["N", 0.5, 0.3333, 0.2451], ["N", 0.6667, 0.6667, 0.2451], ["N", 0.8333, 1.0, 0.2451], ["N", 0.6667, 0.1667, 0.2451], ["N", 0.8333, 0.5, 0.2451], ["N", 0.0, 0.8333, 0.2451], ["N", 1.0, 0.3333, 0.2451], ["H", 0.3333, 1.0, 0.2678], ["H", 0.1667, 0.1667, 0.2678], ["H", 0.3333, 0.5, 0.2678], ["H", 0.5, 0.8333, 0.2678], ["H", 0.6667, 0.6667, 0.2678], ["H", 0.6667, 0.1667, 0.2678], ["H", 0.8333, 0.5, 0.2678], ["H", 0.0, 0.8333, 0.2678], ["H", 1.0, 0.3333, 0.2678], ["Sc", 0.167, 0.5027, 0.9339], ["Sc", 0.2897, 0.9932, 0.8122], ["O", 0.5597, 0.9948, 0.7672], ["O", 0.4979, 0.3228, 0.7145], ["O", 0.3938, 0.8817, 0.8189], ["O", 0.9567, 0.6456, 0.7632], ["O", 0.8671, 0.3378, 0.8514], ["O", 0.0668, 0.581, 0.8062], ["O", 0.5044, 0.0027, 0.9595], ["N", 0.8451, 0.8178, 0.8553], ["Sc", 0.5105, 0.1733, 0.9302], ["Sc", 0.8386, 0.3374, 0.9355], ["O", 0.7188, 0.1912, 0.8072], ["O", 0.8343, 0.5128, 0.9086], ["O", 0.8855, 0.1962, 0.7701], ["O", 0.2604, 0.945, 0.8567], ["O", 0.9088, 0.1193, 0.8346], ["O", 0.1641, 0.6602, 0.9091], ["O", 0.8307, 0.6652, 0.6654], ["Sc", 0.0651, 0.2058, 0.7544], ["O", 0.8217, 0.1649, 0.6642], ["Sc", 0.9946, 0.664, 0.6935], ["O", 0.9948, 0.3398, 0.9065], ["O", 0.5688, 0.5999, 0.8549], ["O", 0.235, 0.9171, 0.7687], ["O", 0.141, 0.1522, 0.7129], ["Sc", 0.4135, 0.9028, 0.8703], ["O", 0.5437, 0.5073, 0.771], ["O", 0.0156, 0.8438, 0.9096], ["Sc", 0.6622, 0.9947, 0.6923], ["Sc", 0.0204, 0.5021, 0.8726], ["O", 0.9962, 0.9899, 0.6647], ["O", 0.9938, 0.5025, 0.6658], ["N", 0.4413, 0.1968, 0.8047], ["O", 0.6734, 0.8365, 0.9579], ["O", 0.1716, 0.8378, 0.9588], ["Sc", 0.3209, 0.3321, 0.6956], ["O", 0.6242, 0.9978, 0.8587], ["Sc", 0.167, 0.4924, 0.6915], ["Sc", 0.8391, 0.8393, 0.9297], ["O", 0.1738, 0.1676, 0.9118], ["O", 0.6755, 0.6541, 0.7148], ["O", 0.4981, 0.998, 0.6641], ["O", 0.1554, 0.8284, 0.665], ["Sc", 0.3752, 0.8732, 0.7503], ["O", 0.3922, 0.5608, 0.8109], ["O", 0.4954, 0.4985, 0.6663], ["Sc", 0.6689, 0.506, 0.9336], ["O", 0.9918, 0.326, 0.7123], ["O", 0.9733, 0.6531, 0.8578], ["N", 0.3302, 0.5036, 0.717], ["Sc", 0.0041, 0.1711, 0.9319], ["O", 0.0566, 0.8726, 0.8146], ["Sc", 0.4925, 0.6594, 0.6956], ["Sc", 0.3592, 0.5269, 0.8621], ["O", 0.3416, 0.1686, 0.9578], ["Sc", 0.9945, 0.1658, 0.6863], ["Sc", 0.0942, 0.5676, 0.762], ["Sc", 0.8285, 0.8329, 0.6928], ["O", 0.006, 0.004, 0.9572], ["O", 0.5082, 0.3384, 0.912], ["Sc", 0.4535, 0.2933, 0.7649], ["O", 0.4991, 0.8388, 0.9113], ["O", 0.6793, 0.1703, 0.9094], ["O", 0.1662, 0.488, 0.8493], ["Sc", 0.2796, 0.6583, 0.8175], ["Sc", 0.1785, 0.008, 0.932], ["O", 0.3006, 0.682, 0.7698], ["Sc", 0.61, 0.6274, 0.8099], ["Sc", 0.6576, 0.4927, 0.688], ["O", 0.6686, 0.3356, 0.9586], ["O", 0.1221, 0.4042, 0.7759], ["Sc", 0.8126, 0.1575, 0.873], ["O", 0.3319, 0.6625, 0.6647], ["O", 0.6672, 0.1685, 0.7132], ["Sc", 0.3377, 0.8334, 0.9363], ["Sc", 0.6411, 0.3151, 0.8149], ["O", 0.2756, 0.2915, 0.7621], ["Sc", 0.5083, 0.6707, 0.932], ["Sc", 0.7597, 0.6126, 0.87], ["Sc", 0.6013, 0.9786, 0.8115], ["O", 0.6618, 0.8283, 0.6664], ["O", 0.8202, 0.4975, 0.7124], ["Sc", 0.4949, 0.1616, 0.6912], ["O", 0.3401, 0.5017, 0.9083], ["N", 0.1679, 0.3326, 0.6663], ["Sc", 0.0034, 0.6663, 0.9335], ["O", 0.6607, 0.3271, 0.6646], ["O", 0.3367, 0.6648, 0.9589], ["Sc", 0.7443, 0.5682, 0.7533], ["N", 0.8426, 0.1703, 0.9575], ["O", 0.1723, 0.3365, 0.9574], ["N", 0.6742, 0.6757, 0.9086], ["O", 0.4818, 0.8336, 0.7123], ["Sc", 0.9314, 0.6542, 0.8116], ["O", 0.7257, 0.5211, 0.8264], ["O", 0.9993, 0.837, 0.7153], ["Sc", 0.3261, 0.8262, 0.6856], ["Sc", 0.3387, 0.3334, 0.9306], ["Sc", 0.9451, 0.2892, 0.8121], ["Sc", 0.6544, 0.8118, 0.8667], ["Sc", 0.1636, 0.9997, 0.6919], ["O", 0.8392, 0.6765, 0.9581], ["Sc", 0.0351, 0.867, 0.7634], ["O", 0.8282, 0.0125, 0.9062], ["O", 0.8283, 0.9988, 0.7103], ["O", 0.3508, 0.9932, 0.9118], ["Sc", 0.886, 0.931, 0.8144], ["Sc", 0.7128, 0.1897, 0.7599], ["O", 0.5015, 0.5044, 0.9584], ["Sc", 0.3364, 0.4945, 0.7663], ["O", 0.6663, 0.8389, 0.8167], ["O", 0.4062, 0.7219, 0.859], ["N", 0.0067, 0.5065, 0.9576], ["O", 0.3353, 0.9878, 0.7115], ["Sc", 0.6742, 0.0089, 0.9351], ["O", 0.6827, 0.3633, 0.7691], ["O", 0.8076, 0.7304, 0.7855], ["O", 0.0052, 0.0242, 0.7751], ["Sc", 0.8331, 0.3338, 0.6908], ["O", 0.329, 0.1593, 0.6663], ["O", 0.1622, 0.6684, 0.7144], ["Sc", 0.0539, 0.8577, 0.8637]]}, "definitions": "The barrier for holes is the channel's valence edge less the insulator's, and that for electrons is the insulator's conduction edge less the channel's. By our own rule, the glass's valence edge passes over one filled level for every 20 anions, which in oxides usually puts it 0.2 to 0.7 eV under the highest, and with nitrogen can put it further. Its conduction edge passes over up to as many empty levels that are spread over fewer than ten atoms.", "run_times": ["r²SCAN and HSE06 on the channel's crystal (4 atoms): 11 s on 16 vCPUs (Intel Xeon).", "melt, quench and vibrations of the glass with PET-MAD, 6 runs (107 atoms): 2,250 to 2,379 s each on 4 vCPUs (AMD EPYC).", "r²SCAN relaxation of the glass in the DFT code, 6 runs (107 atoms): 133 to 619 s each on 16 vCPUs (AMD EPYC, Intel Xeon).", "levels of the glass in the DFT code, once with HSE06 and twice with dielectric-dependent PBE0, 6 runs (107 atoms): 190 to 621 s each on 16 vCPUs (AMD EPYC, Intel Xeon).", "melt and quench of the insulator on the channel with PET-MAD, 10 runs (291 atoms): 1,000 to 2,315 s each on 16 vCPUs (AMD EPYC, Intel Xeon).", "r²SCAN relaxation of the stack in the DFT code, 10 runs (381 atoms): 334 to 837 s each on 16 vCPUs (AMD EPYC, Intel Xeon)."]}